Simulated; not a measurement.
{"material": "amorphous Ta₆₂Nb₂₃B₈Pd₇", "nominal_atomic_percent": {"B": 8.0, "Nb": 23.0, "Pd": 7.0, "Ta": 62.0}, "how_its_cells_were_made": "The learned potential PET-MAD-S 1.6 cooled 6 melts of about 100 atoms (starting temperature 4500 K) at 120 K/ps, with its pressure corrected to DFT's, to 45% of their starting temperature, and then to 300 K in a few ps. VASP, in r²SCAN at one k-point, without spin, then relaxed each glass's atoms and volume at 0 K. So fast a quench leaves more disorder than a real glass has, and the composition may really crystallise or unmix.", "cell": "Number 2 of 6. One cell's values scatter about the glass's.", "atoms_in_the_cell": {"B": 8, "Nb": 23, "Pd": 7, "Ta": 63}, "structure": {"method": "A learned potential's quench, relaxed in r²SCAN by VASP.", "cubic_cell_side_angstrom": 12.055, "positions_angstrom": {"B": [[3.8, 3.83, 5.05], [8.62, 5.98, 11.84], [1.19, 1.2, 0.68], [2.66, 8.24, 8.69], [11.66, 1.75, 5.11], [5.02, 3.55, 1.69], [6.17, 8.23, 0.33], [11.46, 8.19, 9.44]], "Nb": [[10.32, 0.11, 4.25], [9.03, 11.11, 11.75], [4.05, 0.3, 5.56], [4.35, 7.62, 10.82], [10.87, 0.02, 9.9], [10.76, 1.51, 0.43], [3.44, 0.79, 11.22], [6.59, 5.85, 3.69], [1.53, 7.85, 10.79], [3.11, 5.79, 8.71], [2.49, 11.91, 2.03], [7.01, 12.03, 3.78], [1.62, 4.27, 3.45], [4.11, 5.12, 3.16], [6.18, 2.11, 9.08], [11.6, 1.51, 7.45], [9.15, 2.06, 8.32], [7.82, 6.54, 8.01], [5.18, 11.55, 8.28], [6.49, 9.7, 10.46], [11.93, 10.07, 3.52], [2.37, 7.74, 6.38], [4.28, 2.94, 7.23]], "Pd": [[11.32, 8.01, 1.94], [11.72, 6.61, 5.62], [11.32, 5.53, 3.18], [10.96, 5.96, 0.31], [10.76, 3.41, 10.21], [2.38, 9.95, 4.36], [8.49, 1.75, 10.9]], "Ta": [[6.9, 8.6, 3.09], [3.01, 10.16, 6.99], [7.14, 0.53, 6.55], [4.5, 7.79, 4.63], [11.76, 11.36, 1.35], [0.54, 9.93, 8.6], [10.06, 7.92, 7.28], [7.98, 11.82, 9.15], [6.73, 10.47, 1.23], [5.74, 10.13, 5.61], [2.27, 5.18, 5.99], [0.69, 1.61, 3.0], [2.83, 2.92, 0.97], [5.56, 5.07, 9.34], [2.31, 0.68, 8.32], [1.83, 9.14, 1.39], [9.65, 7.71, 4.04], [1.89, 2.34, 5.74], [4.1, 10.31, 0.31], [6.45, 5.77, 0.75], [3.49, 3.12, 9.96], [7.21, 3.33, 2.6], [3.84, 5.21, 11.88], [1.66, 7.24, 3.71], [10.19, 4.65, 7.76], [7.23, 7.64, 5.74], [4.53, 10.35, 3.09], [3.68, 2.06, 3.55], [0.92, 11.82, 5.73], [6.19, 0.21, 11.23], [4.26, 7.58, 1.7], [9.27, 10.2, 2.36], [0.57, 6.66, 8.18], [7.5, 9.6, 7.7], [9.41, 9.32, 9.63], [8.1, 4.43, 10.0], [11.84, 9.38, 5.96], [10.21, 2.93, 3.05], [5.24, 0.96, 1.68], [8.91, 5.18, 5.2], [7.33, 3.83, 7.19], [7.2, 7.19, 10.42], [5.96, 2.87, 4.98], [8.62, 8.23, 0.43], [0.93, 2.0, 10.59], [1.26, 11.13, 11.22], [8.94, 5.83, 2.17], [8.24, 1.01, 1.57], [5.05, 8.11, 8.0], [11.32, 9.18, 11.58], [9.01, 3.79, 0.48], [1.18, 3.63, 8.19], [11.67, 3.98, 5.52], [9.17, 2.31, 5.49], [1.15, 4.87, 10.74], [5.17, 5.55, 6.25], [0.03, 3.63, 1.02], [10.2, 6.47, 10.03], [8.74, 10.03, 5.15], [1.52, 6.17, 1.24], [10.05, 11.22, 7.3], [6.02, 3.01, 11.8], [3.42, 10.2, 9.72]]}}, "density": {"method": "The volume that VASP's r²SCAN gave after the learned potential's quench.", "known_error": "Against 31 measured amorphous metals it was 3% high on average, and its root-mean-square error in a change was 9%.", "g_per_cm3": 13.6}, "resistivity": {"method": "Calculated by the Kubo–Greenwood formula, in r²SCAN without spin, by our plane-wave PAW DFT code, at 500 eV on a shifted 3×3×3 mesh. The formula's delta function is broadened to a half-width of 0.1 eV at 1/e of its height. The conductivity is averaged over the axes. The structure is VASP's relaxed one, with no thermal motion, so the temperature enters only by the Fermi function. Spin–orbit coupling, localisation beyond the cell, and a real sample's impurities, voids and surfaces are left out.", "known_error": "It narrowly missed our bar on 93 measured amorphous metals with under 40% of Mn, Fe and Co. It was about 10% low on average, and the root-mean-square error of the logarithm was 26% (32% among films), against 53% for one constant. By a split made afterwards, the 71 that are based on transition metals give 21% against 28%, with 83% of clearly different pairs in the right order, where our bar is 85%. All ten that measure over 300 µΩ cm came out at 0.4 to 0.7 of that. Only one of the 93 held nitrogen, and none was a boride or phosphide of an early transition metal.", "cautions": ["Some of these results are doubtful; see the notes after them."], "at_300_k_microohm_cm": 150.0, "at_other_broadenings_microohm_cm": {"0.05 eV": 155.0, "0.2 eV": 147.0, "0.4 eV": 140.0}, "notes_on_the_results": {"cautions": ["In this cell, the program found no broadening at which the conductivity is level at 300 K.", "Among the checked alloys that were calculated at 100 to 200 µΩ cm, one constant did as well as this method (22%), so a small difference from another such alloy may not be real."]}}, "density_of_states": {"method": "Our sums over the same levels, in r²SCAN without spin, by our plane-wave PAW DFT code, each broadened by exp(−x²/s²) with s = 0.15 eV, and counting both spins.", "known_error": "It wasn't checked against measurements. A measured Sommerfeld coefficient is larger than the bare one, by the electrons' coupling to vibrations and spins.", "at_the_fermi_level_per_ev_and_atom": 0.77}, "run_times": ["r²SCAN ground state and Kubo–Greenwood sums in our DFT code (101 atoms): 388 s on 16 vCPUs (AMD EPYC)."]}